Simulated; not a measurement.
{"formula": "Ba4SiAs4", "space_group": "P-43n", "property": "orbital make-up of the electronic states", "method": {"name": "r²SCAN+rVV10, with Löwdin's projections of the states", "program": "our DFT code", "known_error": "In our tests on 61 crystals, our DFT code and VASP agreed within 0.05 eV on a centre and 1 point on a share nine times in ten, but another choice of orbitals often changes a share by 10 to 60% of itself, and typically moves a centre by 0.1 eV, or by 0.3 for an early metal's d and 0.7 for a metal's p."}, "notes": ["Our DFT code projects the states on free atoms' orbitals, made orthogonal by Löwdin's method, and our own script averages over energy, so counts and shares are approximate.", "A shell's centre is the mean energy of the middle 80% of its filled states, over all its element's atoms, and its marks are the means around their 10% and 90% points. Its count includes its share of the bonds, so a formally empty shell has one too.", "Energies are from the valence-band top, and states are counted down to −17 eV. A shell may have gaps between its marks, so its centre is a mean and needn't be a level. Weight in a distant band can pull a mark far out, and the centre too.", "The shares of the highest filled and the lowest empty state are means over any states that are degenerate with them. Those within 0.3 eV can differ, since a flatter band nearby can outweigh that state.", "The rest of the states lies in shells that aren't named, such as most elements' outer s, or in no orbital, as between the atoms. Most metals' empty p shells aren't projected on, so their neighbours' counts and shares take in part of that weight.", "The empty d shell of Ba is projected on for the shares, and not for the counts.", "The d shell of Ba is wide enough to take in part of the neighbours' states, so its weight in the filled states can be too high.", "These states are calculated without spin–orbit coupling, which would split Ba 5p.", "The remaining notes are on the crystal's structure and ground state.", "The gap in r²SCAN+rVV10 is typically 20 to 30% too narrow, by our tests."], "structure": {"cell": {"a": 13.325}, "sites": [["Ba", "8e", 0.145, 0.145, 0.145], ["Ba", "24i", 0.0949, 0.3551, 0.8678], ["Si", "2a", 0, 0, 0], ["Si", "6c", 0.25, 0.5, 0], ["As", "8e", 0.3961, 0.3961, 0.3961], ["As", "24i", 0.1029, 0.3483, 0.6115]], "relaxed_in": "r²SCAN+rVV10", "starting_structure": "a measured one from the Crystallography Open Database"}, "values": {"filled_shells": {"Ba 5p": {"electrons_per_atom": 6.0, "centre_eV": -13.09, "lower_mark_eV": -13.4, "upper_mark_eV": -12.4}, "Si 3p": {"electrons_per_atom": 2.6, "centre_eV": null, "lower_mark_eV": null, "upper_mark_eV": -2.6}, "As 4s": {"electrons_per_atom": 1.7, "centre_eV": -9.47, "lower_mark_eV": -11.5, "upper_mark_eV": -6.1}, "As 4p": {"electrons_per_atom": 4.6, "centre_eV": -1.31, "lower_mark_eV": -4.0, "upper_mark_eV": -0.2}}, "shares_within_0.3_eV_of_the_valence_band_top_percent": {"As 4p": 81, "Ba 5d": 14, "the rest": 5}, "shares_within_0.3_eV_of_the_conduction_band_bottom_percent": {"Ba 5d": 73, "As 4p": 13, "Si 3p": 3, "As 4s": 1, "the rest": 10}, "shares_of_the_highest_filled_state_percent": {"As 4p": 85, "Ba 5d": 10, "the rest": 5}, "shares_of_the_lowest_empty_state_percent": {"Ba 5d": 82, "As 4p": 12, "the rest": 7}}, "ground_state": {"method": "r²SCAN+rVV10", "program": "our DFT code", "energy_above_hull_meV_per_atom": 0, "magnetic_order": "none"}, "notes_on_the_results": {"notes": ["Part of Si 3p lies far down, among the s bands, which pull its lower mark down to −10.4 eV, and can pull its centre too, which comes out at −4.77 eV, so neither is given as a value.", "The highest energy at which Ba 5p holds most of the states is −12.85 eV, and the next band begins 1.60 eV above that."]}, "run_times": {"this_property": ["Our DFT code, r²SCAN+rVV10 single point with density of states, 2 runs (72 atoms, 3×3×3 k-mesh, 5×5×5 k-mesh for the density of states): 14 to 26 min each on 16 vCPUs (AMD EPYC).", "Of these, the runs added for the analysis of the shells (methods run: r²SCAN+rVV10) used 7.0 vCPU-hours.", "Of these, the runs added for the analysis of the band edges (methods run: r²SCAN+rVV10) used 3.8 vCPU-hours.", "A calculation may also rest on runs that weren't added for it."]}}